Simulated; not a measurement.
{"formula": "MgZrCdTl", "space_group": "Pmmm", "property": "Bader charges", "method": {"name": "r²SCAN, with Bader's analysis of the density", "program": "our DFT code", "known_error": "In our tests on over 100 crystals, our DFT code's and VASP's mean charges of an element differed by 0.01 e in the median, and by about 0.3 e at most, in perchlorates, where our DFT code's match a calculation with all the electrons."}, "notes": ["A Bader charge is not an oxidation state: in a salt it's usually smaller, and in an alloy it also counts how the atoms share the space.", "Our own script averages the atoms' charges, and gives any maximum of the density on a bond between two like atoms of a non-metal or metalloid to those atoms.", "Electrons between the atoms, as in an electride, count as an atom's unless the density has a maximum there.", "The values leave out spin–orbit coupling."], "structure": {"cell": {"a": 4.292, "b": 4.424, "c": 4.535}, "sites": [["Mg", "1a", 0, 0, 0], ["Zr", "1g", 0, 0.5, 0.5], ["Cd", "1f", 0.5, 0.5, 0], ["Tl", "1d", 0.5, 0, 0.5]], "relaxed_in": "r²SCAN", "starting_structure": "a calculated one from the Alexandria database"}, "values": {"mean_charges_e": {"Mg": 1.44, "Zr": 1.02, "Cd": -1.02, "Tl": -1.44}, "mean_basin_volumes_Å3": {"Mg": 7.2, "Zr": 19.4, "Cd": 27.6, "Tl": 31.9}}, "ground_state": {"method": "r²SCAN", "program": "our DFT code", "energy_above_hull_meV_per_atom": 0, "magnetic_order": "none"}, "run_times": {"this_property": ["Our DFT code, r²SCAN single point with Bader charges (4 atoms, 2,420 k-points): 20 s on 4 vCPUs (AMD EPYC)."]}}